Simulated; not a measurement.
{"formula": "YPd3", "space_group": "Pm-3m", "property": "surface energy and work function", "of": {"face": "(1 1 1)", "termination": "YPd3, with YPd3 at 2.36 Å beneath it as cut"}, "method": {"name": "r²SCAN on a slab", "program": "dft", "known_error": "In our r²SCAN tests, work functions were 0.2 eV too low on average and up to 0.7 (37 faces of 16 crystals), and five elements' mean surface energies within 21% of measurement; compounds' are untested."}, "notes": ["The surface stress is rough: in our test on one face of a metal, it went from 0.8 to 1.9 N/m with the mesh and the thickness.", "The cut breaks 20.7 Pd–Pd (2.90 Å) and 20.7 Y–Pd (2.90 Å) bonds per nm², for the two new faces together.", "The slab is bare and stoichiometric. A learned potential (PET-OMat) chose its cut and starting positions, from which r²SCAN relaxed it. A reconstruction may have been missed, and no other thickness was tried."], "values": {"surface_energy_J_per_m2": 1.49, "work_function_eV": 4.0, "tensile_surface_stress_averaged_over_directions_N_per_m": 1.4, "outer_atoms_move_out_from_slab_middle_A": {"Pd": -0.06, "Y": 0.0}}, "structure": {"cell": {"a": 4.095}, "sites": [["Y", "1a", 0, 0, 0], ["Pd", "3c", 0, 0.5, 0.5]], "relaxed_in": "r²SCAN", "starting_structure": "a measured one from the Crystallography Open Database", "slab": {"atoms": 28, "thickness_A": 16.6, "surface_cell": {"a": 5.79, "b": 5.79, "gamma": 60.0}}}, "ground_state": {"method": "r²SCAN", "program": "dft", "energy_above_hull_meV_per_atom": 0, "magnetic_order": "none"}, "run_times": {"this_property": ["The learned potential PET-OMat, first guess at the structure, which DFT may not use (4 atoms): 10 s on 4 vCPUs (AMD EPYC).", "The learned potential PET-OMat, screening and relaxations of candidate slabs, 3 runs (at most 112 atoms): from 30 s (1 face) to 76 s (8 faces) on 16 vCPUs (AMD EPYC), summing to 2.4 min.", "r²SCAN relaxation in a fixed cell, 4 runs (cell with vacuum): from 14 s (28 atoms, 49 k-points, 3 steps) to 37 s (40 atoms, 35 k-points, 4 steps) on 16 vCPUs (AMD EPYC), summing to 95 s.", "r²SCAN single point, 4 runs (cell with vacuum): from 15 s (16 atoms, 196 k-points) to 59 s (40 atoms, 70 k-points) on 16 vCPUs (AMD EPYC), summing to 2.2 min.", "r²SCAN single point, 4 runs: from 19 s (4 atoms, 3,136 k-points) to 66 s (8 atoms, 1,610 k-points) on 4 vCPUs (AMD EPYC), summing to 2.7 min.", "Together these used 1.8 vCPU-hours.", "These runs were for 4 cuts of its faces together."]}}